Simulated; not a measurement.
{"formula": "Sr2GaSn3", "space_group": "Cm", "property": "electric field gradients and quadrupole couplings", "method": {"name": "r²SCAN", "program": "dft", "known_error": "In our tests on 74 crystals, 83 quadrupole couplings of various elements lay typically 10% from the measured ones, and within 25% four times in five, though small ones can be far off."}, "notes": ["The gradients are for atoms at rest. Vzz is the tensor's principal value of largest size. A coupling is the size of eQVzz/h, for the isotope's tabulated quadrupole moment Q (Stone, IAEA, INDC(NDS)-0833, 2021). A site's number counts its element's sites in the structure's order.", "Spin–orbit coupling is left out, which can move the gradients at and beside Sn. In our tests it moved some heavy elements' by next to nothing, and Bi's in Bi₂Se₃ by over half."], "caution": "Some of these results are doubtful; see the notes after them.", "values": {"sites": {"Sr1": {"Vzz_1e21_V_per_m2": 0.73, "asymmetry": 0.22, "isotope": "87Sr", "quadrupole_coupling_size_MHz": 5.41, "highest_NQR_line_MHz": 0.898}, "Sr2": {"Vzz_1e21_V_per_m2": 2.77, "asymmetry": 0.92, "isotope": "87Sr", "quadrupole_coupling_size_MHz": 20.4, "highest_NQR_line_MHz": 3.16}, "Ga": {"Vzz_1e21_V_per_m2": 3.5, "asymmetry": 0.98, "isotope": "69Ga", "quadrupole_coupling_size_MHz": 14.5, "highest_NQR_line_MHz": 8.31}, "Sn1": {"Vzz_1e21_V_per_m2": -15.6, "asymmetry": 0.81}, "Sn2": {"Vzz_1e21_V_per_m2": -12.7, "asymmetry": 0.98}, "Sn3": {"Vzz_1e21_V_per_m2": 7.9, "asymmetry": 0.71}}}, "structure": {"cell": {"a": 12.574, "b": 4.517, "c": 8.755, "beta": 133.45}, "sites": [["Sr", "2a", 0, 0, 0], ["Sr", "2a", 0.4361, 0, 0.5337], ["Ga", "2a", 0.0616, 0, 0.4255], ["Sn", "2a", 0.2429, 0, 0.8615], ["Sn", "2a", 0.6966, 0, 0.4562], ["Sn", "2a", 0.7473, 0, 0.088]], "relaxed_in": "r²SCAN", "starting_structure": "a calculated one from the Alexandria database"}, "ground_state": {"method": "r²SCAN", "program": "dft", "energy_above_hull_meV_per_atom": 76, "magnetic_order": "none"}, "notes_on_the_results": {"notes": ["By Löwdin's projections, Ga's p orbital along the axis of Vzz holds 0.67 electrons, and the two across it 0.76 each on average. These counts move charge from anions to cations, so they compare only between sites with like neighbours, and to about 0.03 electron. In our tests an imbalance of under 0.2 electron followed the gradient poorly.", "At Sr1, Sr2, Sn1, Sn2 and Sn3, a coarser mesh of k-points may change the gradient by up to a quarter, or by 0.04 × 10²¹ V/m² where it is small.", "Where the asymmetry is near 1, Vzz's sign and axis say little."]}, "run_times": {"this_property": ["r²SCAN single point with electric field gradients, 2 runs (6 atoms): 20 s (1,176 k-points) and 34 s (2,430 k-points) on 16 vCPUs (AMD EPYC).", "r²SCAN single point (6 atoms, 540 k-points): 65 s on 4 vCPUs (AMD EPYC).", "Together these used 19 vCPU-minutes."]}}